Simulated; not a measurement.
{"formula": "Zr2Ir3Al", "space_group": "P6_3/mmc", "property": "orbital make-up of the electronic states", "method": {"name": "r²SCAN, with Löwdin's projections of the states", "program": "our DFT code", "known_error": "In our tests on 61 crystals, our DFT code and VASP agreed within 0.05 eV on a centre and 1 point on a share nine times in ten, but another choice of orbitals often changes a share by 10 to 60% of itself, and typically moves a centre by 0.1 eV, or by 0.3 for an early metal's d and 0.7 for a metal's p."}, "notes": ["Our DFT code projects the states on free atoms' orbitals, made orthogonal by Löwdin's method, and our own script averages over energy, so counts and shares are approximate.", "A shell's centre is the mean energy of the middle 80% of its filled states, over all its element's atoms, and its marks are the means around their 10% and 90% points. Its count includes its share of the bonds, so a formally empty shell has one too.", "Energies are from the Fermi level, and states are counted down to −12 eV, or −17 for Zr 4d and Al 3p. A shell may have gaps between its marks, so its centre is a mean and needn't be a level. Weight in a distant band can pull a mark far out, and the centre too.", "Densities of states are of both spins, and are converged to about 5%, except beside narrow peaks and in dips. Those at the Fermi level are averaged over about 0.1 eV, so beside a steep edge they take in its tail.", "The rest of the states lies in shells that aren't named, such as most elements' outer s, or in no orbital, as between the atoms. Most metals' empty p shells aren't projected on, so their neighbours' counts and shares take in part of that weight.", "These states are calculated without spin–orbit coupling, which would split Ir 5d."], "values": {"filled_shells": {"Zr 4d": {"electrons_per_atom": 3.0, "centre_eV": -2.88, "lower_mark_eV": -5.7, "upper_mark_eV": -0.6}, "Ir 5d": {"electrons_per_atom": 8.0, "centre_eV": -3.39, "lower_mark_eV": -5.6, "upper_mark_eV": -1.1}, "Al 3p": {"electrons_per_atom": 2.3, "centre_eV": -4.12, "lower_mark_eV": -6.9, "upper_mark_eV": -0.9}}, "states_at_the_fermi_level_per_eV_per_atom": 0.68, "mean_states_per_eV_per_atom_in_ranges_from_the_fermi_level": {"−1.5 to 0 eV": 0.75, "−0.3 to 0 eV": 0.52, "0 to 0.3 eV": 0.82, "0 to 1.5 eV": 0.77}, "shares_at_the_fermi_level_percent": {"Zr 4d": 42, "Ir 5d": 31, "Al 3p": 11, "the rest": 15}, "states_at_the_fermi_level_per_eV_per_atom_of_its_element": {"Zr 4d": 0.86, "Ir 5d": 0.43, "Al 3p": 0.47}}, "structure": {"cell": {"a": 5.403, "c": 7.848}, "sites": [["Zr", "4f", "1/3", "2/3", 0.0587], ["Ir", "6h", 0.8304, 0.6608, 0.25], ["Al", "2a", 0, 0, 0]], "relaxed_in": "r²SCAN", "starting_structure": "a calculated one from the Open Quantum Materials Database"}, "ground_state": {"method": "r²SCAN", "program": "our DFT code", "energy_above_hull_meV_per_atom": 23, "magnetic_order": "none"}, "notes_on_the_results": {"notes": ["Within 1.5 eV of the Fermi level the density of states, per eV and atom and averaged over about 0.1 eV, is highest (1.35) at −1.15 eV. It stays above half of that from −1.98 to −0.83 eV, which reaches beyond those 1.5 eV. Within 1.5 eV of the Fermi level it is lowest (0.46) at −0.15 eV."]}, "run_times": {"this_property": ["Our DFT code, r²SCAN single point with density of states (12 atoms, 320 k-points, 1,764-point k-mesh for the density of states): 14 s on 16 vCPUs (AMD EPYC)."]}}